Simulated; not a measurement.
{"formula": "Y5Zn2Sb", "space_group": "I4/mcm", "property": "Bader charges", "method": {"name": "r²SCAN, with Bader's analysis of the density", "program": "our DFT code", "known_error": "In our tests on over 100 crystals, our DFT code's and VASP's mean charges of an element differed by 0.01 e in the median, and by about 0.3 e at most, in perchlorates, where our DFT code's match a calculation with all the electrons."}, "notes": ["Sites are numbered by element in the order of the structure's list, and are given only where an element's atoms differ by 0.05 e or more.", "A Bader charge is not an oxidation state: in a salt it's usually smaller, and in an alloy it also counts how the atoms share the space.", "Our own script averages the atoms' charges, and gives any maximum of the density on a bond between two like atoms of a non-metal or metalloid to those atoms.", "Electrons between the atoms, as in an electride, count as an atom's unless the density has a maximum there.", "The values leave out spin–orbit coupling."], "values": {"mean_charges_e": {"Y": 1.33, "Zn": -2.08, "Sb": -2.19}, "charges_of_unlike_sites_e": {"Y1": 1.49, "Y2": 1.28}, "mean_basin_volumes_Å3": {"Y": 19.9, "Zn": 32.2, "Sb": 43.3}, "electrons_outside_the_atoms_per_formula_unit": 0.27}, "structure": {"cell": {"a": 8.083, "c": 12.848}, "sites": [["Y", "4c", 0, 0, 0], ["Y", "16l", 0.1558, 0.6558, 0.1434], ["Zn", "8h", 0.3643, 0.8643, 0], ["Sb", "4a", 0, 0, 0.25]], "relaxed_in": "r²SCAN", "starting_structure": "a calculated one from the Alexandria database"}, "ground_state": {"method": "r²SCAN", "program": "our DFT code", "energy_above_hull_meV_per_atom": 0, "magnetic_order": "none"}, "notes_on_the_results": {"notes": ["The density has maxima away from the nuclei, whose 0.27 electrons per formula unit belong to no atom."]}, "run_times": {"this_property": ["Our DFT code, r²SCAN single point with Bader charges (16 atoms, 6×6×6 k-mesh): 51 s on 4 vCPUs (AMD EPYC)."]}}